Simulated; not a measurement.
{"formula": "SiO2", "space_group": "C2/c", "property": "Raman spectrum", "method": {"name": "harmonic modes at Γ, from force constants, Born charges and Raman tensors by perturbation theory in r²SCAN, with Placzek's formula for a powder's areas at 532 nm and 300 K, off resonance", "program": "The DFT code, with our own scripts for the modes, their symmetries and their areas", "known_error": "In our tests on 40 insulators, half of 110 measured Raman lines were met within 1.4%, and nine in ten within 7%; the line of largest area was the one that is measured strongest in 8 of 10 crystals (whose spectra we took from memory), and no efficiency was set against a measured one."}, "notes": ["Strongest means of largest area. Widths aren't calculated, and a narrow line may stand taller.", "Only a few kinds of bond are examined in naming a mode's motion, so it may also stretch others.", "The remaining notes are on the crystal's structure and ground state.", "The gap in r²SCAN is typically 20 to 30% too narrow, by our tests."], "caution": "Some of these results are doubtful; see the notes after them.", "structure": {"cell": {"a": 13.786, "b": 4.867, "c": 8.708, "beta": 128.84}, "sites": [["Si", "4e", 0, 0.0317, 0.25], ["Si", "8f", 0.1666, 0.2518, 0.1533], ["O", "8f", 0.0638, 0.2249, 0.1853], ["O", "8f", 0.1059, 0.1607, 0.9315], ["O", "8f", 0.2121, 0.4331, 0.6867]], "relaxed_in": "r²SCAN", "starting_structure": "a measured one from the Crystallography Open Database"}, "values": {"lines_allowed_by_symmetry": 27, "strongest_line_cm-1": 221, "strongest_line_percent_of_area": 37, "strongest_line_efficiency_1e-9_per_cm_per_sr": 32, "total_efficiency_1e-9_per_cm_per_sr": 85, "lines": [{"frequency_cm-1": 64, "symmetry": "Bg", "area_percent_of_strongest": 4, "kinetic_energy_and_motion": "O 71%, Si 29%"}, {"frequency_cm-1": 78, "symmetry": "Ag", "area_percent_of_strongest": 11, "kinetic_energy_and_motion": "O 78%, Si 22%"}, {"frequency_cm-1": 132, "symmetry": "Bg", "area_percent_of_strongest": 15, "kinetic_energy_and_motion": "O 64%, Si 36%"}, {"frequency_cm-1": 139, "symmetry": "Ag", "area_percent_of_strongest": 12, "kinetic_energy_and_motion": "O 84%, Si 16%"}, {"frequency_cm-1": 144, "symmetry": "Bg", "area_percent_of_strongest": 11, "kinetic_energy_and_motion": "O 83%, Si 17%"}, {"frequency_cm-1": 221, "symmetry": "Ag", "area_percent_of_strongest": 100, "kinetic_energy_and_motion": "O 57%, Si 43%"}, {"frequency_cm-1": 265, "symmetry": "Ag", "area_percent_of_strongest": 1, "kinetic_energy_and_motion": "O 81%, Si 19%"}, {"frequency_cm-1": 287, "symmetry": "Bg", "area_percent_of_strongest": 1, "kinetic_energy_and_motion": "O 63%, Si 37%"}, {"frequency_cm-1": 317, "symmetry": "Ag", "area_percent_of_strongest": 2, "kinetic_energy_and_motion": "O 78%, Si 22%"}, {"frequency_cm-1": 369, "symmetry": "Bg", "area_percent_of_strongest": 2, "kinetic_energy_and_motion": "O 73%, Si 27%"}, {"frequency_cm-1": 373, "symmetry": "Ag", "area_percent_of_strongest": 2, "kinetic_energy_and_motion": "O 59%, Si 41%"}, {"frequency_cm-1": 393, "symmetry": "Bg", "area_percent_of_strongest": "<1", "kinetic_energy_and_motion": "O 69%, Si 31%"}, {"frequency_cm-1": 430, "symmetry": "Bg", "area_percent_of_strongest": "<1", "kinetic_energy_and_motion": "O 88%"}, {"frequency_cm-1": 449, "symmetry": "Ag", "area_percent_of_strongest": 4, "kinetic_energy_and_motion": "O 90%"}, {"frequency_cm-1": 495, "symmetry": "Bg", "area_percent_of_strongest": "<1", "kinetic_energy_and_motion": "O 89%"}, {"frequency_cm-1": 500, "symmetry": "Ag", "area_percent_of_strongest": 87, "kinetic_energy_and_motion": "O 84%, Si 16%"}, {"frequency_cm-1": 691, "symmetry": "Ag", "area_percent_of_strongest": 3, "kinetic_energy_and_motion": "Si 71%, O 29%"}, {"frequency_cm-1": 705, "symmetry": "Bg", "area_percent_of_strongest": "<1", "kinetic_energy_and_motion": "Si 76%, O 24%"}, {"frequency_cm-1": 791, "symmetry": "Ag", "area_percent_of_strongest": 1, "kinetic_energy_and_motion": "Si 79%, O 21%; stretches Si–O"}, {"frequency_cm-1": 801, "symmetry": "Bg", "area_percent_of_strongest": "<1", "kinetic_energy_and_motion": "Si 76%, O 24%; stretches Si–O"}, {"frequency_cm-1": 840, "symmetry": "Bg", "area_percent_of_strongest": 1, "kinetic_energy_and_motion": "Si 81%, O 19%"}, {"frequency_cm-1": 1065, "symmetry": "Ag", "area_percent_of_strongest": 2, "kinetic_energy_and_motion": "O 76%, Si 24%; stretches Si–O"}, {"frequency_cm-1": 1069, "symmetry": "Bg", "area_percent_of_strongest": "<1", "kinetic_energy_and_motion": "O 75%, Si 25%; stretches Si–O"}, {"frequency_cm-1": 1085, "symmetry": "Bg", "area_percent_of_strongest": "<1", "kinetic_energy_and_motion": "O 76%, Si 24%; stretches Si–O"}, {"frequency_cm-1": 1087, "symmetry": "Ag", "area_percent_of_strongest": "<1", "kinetic_energy_and_motion": "O 78%, Si 22%; stretches Si–O"}, {"frequency_cm-1": 1171, "symmetry": "Ag", "area_percent_of_strongest": 2, "kinetic_energy_and_motion": "O 86%; stretches Si–O"}, {"frequency_cm-1": 1173, "symmetry": "Bg", "area_percent_of_strongest": 2, "kinetic_energy_and_motion": "O 82%, Si 18%; stretches Si–O"}], "optical_modes_by_where_symmetry_allows_them": {"Raman": "13Ag + 14Bg", "infrared": "12Au + 12Bu"}, "mean_electronic_permittivity": 2.38}, "measured": ["Measured on SiO2 (α-quartz, P3121): electronic permittivity 2.4.", "Measured on SiO2 (amorphous): electronic permittivity 2.15 (high-frequency dielectric constant).", "Measured on SiO2 (amorphous): electronic permittivity 2.13 (293 K, square of refractive index)."], "ground_state": {"method": "r²SCAN", "program": "dft", "energy_above_hull_meV_per_atom": 0, "magnetic_order": "none"}, "notes_on_the_results": {"notes": ["The line at 500 cm⁻¹ is 87% as strong as the strongest, so a small error could make them change places.", "In the vibration at 221 cm⁻¹, with the largest move of an atom taken as 0.1 Å, the first-order changes of length include +0.01 to +0.02 Å for Si–O (1.61 to 1.62 Å long).", "For the three strongest lines, the sites with at least 15% of the kinetic energy are: Si2 (40%) and O3 (33%) in the Ag line at 221 cm⁻¹; O1 (32%), O2 (28%), O3 (24%) and Si2 (15%) in the Ag line at 500 cm⁻¹; Si2 (33%), O3 (23%), O2 (21%) and O1 (20%) in the Bg line at 132 cm⁻¹. An element's sites are numbered in the structure's order.", "A separate calculation of its harmonic spectrum, by frozen waves, found no imaginary mode at its own wavevectors."]}, "run_times": {"this_property": ["r²SCAN DFPT Γ-point phonons, permittivity and Born charges with their ground state (18 atoms, 45 k-points, further k-points of its own for the field's response): 22 s on 16 vCPUs (AMD EPYC).", "r²SCAN DFPT Raman tensors and χ⁽²⁾ with their ground state (18 atoms, 32 k-points, 75-point k-mesh for the density and further k-points of its own for the field's response): 28 s on 16 vCPUs (AMD EPYC).", "Together these used 13 vCPU-minutes."]}}